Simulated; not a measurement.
{"formula": "Y5PtAu4", "space_group": "P4/mmm", "property": "orbital make-up of the electronic states", "method": {"name": "r²SCAN, with Löwdin's projections of the states", "program": "our DFT code", "known_error": "In our tests on 61 crystals, our DFT code and VASP agreed within 0.05 eV on a centre and 1 point on a share nine times in ten, but another choice of orbitals often changes a share by 10 to 60% of itself, and typically moves a centre by 0.1 eV, or by 0.3 for an early metal's d and 0.7 for a metal's p."}, "notes": ["Our DFT code projects the states on free atoms' orbitals, made orthogonal by Löwdin's method, and our own script averages over energy, so counts and shares are approximate.", "A shell's centre is the mean energy of the middle 80% of its filled states, over all its element's atoms, and its marks are the means around their 10% and 90% points. Its count includes its share of the bonds, so a formally empty shell has one too.", "Energies are from the Fermi level, and states are counted down to −12 eV, or −17 for Y 4d. A shell may have gaps between its marks, so its centre is a mean and needn't be a level. Weight in a distant band can pull a mark far out, and the centre too.", "Densities of states are of both spins, and are converged to about 5%, except beside narrow peaks and in dips. Those at the Fermi level are averaged over about 0.1 eV, so beside a steep edge they take in its tail.", "The rest of the states lies in shells that aren't named, such as most elements' outer s, or in no orbital, as between the atoms. Most metals' empty p shells aren't projected on, so their neighbours' counts and shares take in part of that weight.", "The d shell of Y is wide enough to take in part of the neighbours' states, so its weight in the filled states and at the Fermi level can be too high.", "These states are calculated without spin–orbit coupling, which would split Au 5d and Pt 5d."], "structure": {"cell": {"a": 3.552, "c": 17.957}, "sites": [["Y", "1a", 0, 0, 0], ["Y", "2g", 0, 0, 0.2023], ["Y", "2g", 0, 0, 0.4055], ["Pt", "1d", 0.5, 0.5, 0.5], ["Au", "2h", 0.5, 0.5, 0.1007], ["Au", "2h", 0.5, 0.5, 0.3024]], "relaxed_in": "r²SCAN", "starting_structure": "a calculated one from the Alexandria database"}, "values": {"filled_shells": {"Y 4d": {"electrons_per_atom": 2.1, "centre_eV": -2.69, "lower_mark_eV": -5.6, "upper_mark_eV": -0.3}, "Pt 5d": {"electrons_per_atom": 9.0, "centre_eV": -3.4, "lower_mark_eV": -4.3, "upper_mark_eV": -2.3}, "Au 5d": {"electrons_per_atom": 9.6, "centre_eV": -5.06, "lower_mark_eV": -5.7, "upper_mark_eV": -4.1}}, "states_at_the_fermi_level_per_eV_per_atom": 0.54, "mean_states_per_eV_per_atom_in_ranges_from_the_fermi_level": {"−1.5 to 0 eV": 0.53, "−0.3 to 0 eV": 0.59, "0 to 0.3 eV": 0.54, "0 to 1.5 eV": 0.8}, "shares_at_the_fermi_level_percent": {"Y 4d": 58, "Au 5d": 6, "Pt 5d": 4, "the rest": 32}, "states_at_the_fermi_level_per_eV_per_atom_of_its_element": {"Y 4d": 0.62, "Pt 5d": 0.22, "Au 5d": 0.081}}, "ground_state": {"method": "r²SCAN", "program": "our DFT code", "energy_above_hull_meV_per_atom": 52, "magnetic_order": "none"}, "notes_on_the_results": {"notes": ["Within 1.5 eV of the Fermi level the density of states, per eV and atom and averaged over about 0.1 eV, is highest (1.31) at +0.95 eV. It stays above half of that from +0.38 to +1.18 eV. Within 1.5 eV of the Fermi level it is lowest (0.29) at the lower end of that range."]}, "run_times": {"this_property": ["Our DFT code, r²SCAN single point with density of states (10 atoms, 300 k-points, 1,444-point k-mesh for the density of states): 40 s on 16 vCPUs (Intel Xeon)."]}}